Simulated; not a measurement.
{"material": "I4/mmm In(101) on C2/c Nb₂O₅(100)", "family": "metals on semiconductors and insulators", "design": {"substrate": "Nb2O5", "film": "In", "fit": 1}, "method": "One abrupt interface between two stoichiometric slabs in vacuum, at 0 K, with the film strained to the substrate. Indices are on the axes of each space group's standard setting. Each crystal was relaxed beforehand in r²SCAN+rVV10 in VASP. The learned potential PET-MAD ranked its faces and endings, and with D3 chose the arrangement, and but for magnetic metals and some other magnets set the film's thinning and inner displacements and each slab's far face, which DFT holds as they are. r²SCAN+rVV10 in our DFT code (PAW, 480 eV, dipole correction) relaxed up to 6 Å on each side of the interface, and the same atoms of each slab alone, for up to three pairs of endings. The values are those of the pair with the highest work of separation less the cost of its two cuts, which is the potential's less what the bare slabs gain in DFT. Band edges are those of the unstrained bulk crystals in HSE06, plus any spin–orbit shift from r²SCAN in VASP, lined up by the atoms' potentials in each slab's middle, and followed to the interface along any field there.", "check_against_measurements": {"summary": "The barriers were compared with published measurements on 249 pairs, whatever face was measured and with a pair's two barriers related by its measured gap, and were 0.45 eV off for electrons and 0.53 for holes (root mean square), with the largest misses on wide gaps. Their differences between two substrates under one metal beat predicting none, though for electrons only narrowly without the gaps of over 5 eV, but those between two metals on one substrate didn't: they were 0.44 eV off against 0.38, though 70% of those measured at 0.2 eV or more had the right sign. The works were compared with those of 62 pairs, mostly from liquid drops on ceramics or glass and then raised by 28% (the median by which the solid metals' calculated surface energies exceed their liquids' measured surface tensions), and were 0.76 J/m² too high on average, most of all on nitrides, SiC and diamond, and their differences were worse than predicting none (1.04 against 0.54 J/m²). The dipole is unchecked. Where two metals' barriers were calculated to differ by 0.65 eV or more, the measured difference was typically a third of that, so a ranking of metals is the calculation's, and may not hold in real contacts. The 25 electron barriers that were calculated at 0.6 eV or less, with 1.5 eV or more for holes, were 0.5 eV too low on average. About a fifth of the library was added after this comparison: most of its magnets, ordered alloys and semimetals, every crystal of over 24 atoms, and those with Pr, Nd or a noble gas. Eleven electron barriers with those metals, seven of them Cr's, were then 0.77 eV off, or 0.43 without Cr on BN, which was 2.2 eV too low. Three more were stopped unfinished.", "properties": {"electron barrier": {"bar": "missed, with an error in a change of substrate of 0.63 eV, against a bar of 0.40 and 1.31 for predicting no change", "least_change_taken_as_resolved": "0.65 eV"}, "hole barrier": {"bar": "missed, with an error in a change of substrate of 0.80 eV, against a bar of 0.40 and 1.71 for predicting no change", "least_change_taken_as_resolved": "0.8 eV"}}, "failed": {"a barrier's change between two metals on one substrate": "an error of 0.44 eV, against a bar of 0.40 and 0.38 for predicting no change", "work of separation": "an error in a change of 1.04 J/m², against a bar of 0.45 and 0.54 for predicting no change"}}, "warnings": ["Nothing tests how far the two crystals would react in time, or whether this interface could be grown. Other faces, endings or oxygen contents can give very different values."], "caution": "Some of these results are doubtful; see the notes after them.", "substrate": {"formula": "Nb2O5", "space_group": "C2/c", "face": "(100)", "cells_in_the_ending": 1, "outer_planes_before_relaxing": "O₂, Nb₂ at 0.8 Å, O₂ at 1.2 Å, O₂ at 2.5 Å", "on_the_relaxed_bare_face": "each element's outermost atom lies at a depth of 0.0 Å for O and 0.8 Å for Nb", "hse06_gap_eV": 4.11, "r2scan_rvv10_gap_without_spin_orbit_coupling_eV": 3.09, "spin_orbit_coupling_included": true, "bare_ionisation_energy_eV": 8.82, "bare_electron_affinity_eV": 4.72}, "film": {"formula": "In", "space_group": "I4/mmm", "face": "(101)", "cells_in_the_ending": 1, "outer_planes_before_relaxing": "In, In at 2.7 Å", "note": "The lattice lengths are the unstrained crystal's, and the bare levels the strained film's.", "bare_work_function_eV": 3.95}, "fit": "6 cells of In(101) on 2 of Nb₂O₅(100), with [1-3-1] along [001], in 54.0 Å² and 114 atoms; the film is strained by −2.3% and −3.4% in the plane and +4.6% along its normal", "values": {"electron_barrier_eV": 0.19, "hole_barrier_eV": 3.91, "work_of_separation_J_per_m2": 0.55, "shortest_distance_across_A": 2.3, "interface_dipole_eV": -0.96}, "standard_errors": {"electron_barrier_eV": 0.2, "hole_barrier_eV": 0.2, "interface_dipole_eV": 0.2}, "definitions": {"electron_barrier_eV": "The substrate's conduction edge less the Fermi level.", "hole_barrier_eV": "The Fermi level less the substrate's valence edge.", "work_of_separation_J_per_m2": "The energy to part the interface into two relaxed slabs, with the film still strained.", "shortest_distance_across_A": "The shortest distance between an atom of the substrate and one of the film.", "interface_dipole_eV": "How far joining raises the film's levels against the substrate's, from where a common vacuum level puts them.", "standard_errors": "Rough allowances for tied endings, a field in a slab, charge in r²SCAN's bands or a semimetal's gap on the k-mesh. They aren't statistical, and leave out the method's own error."}, "search": ["the learned potential PET-MAD, with D3's dispersion, relaxed 32 placings, and has a work of separation of 0.71 J/m² for this one", "Nb₂O₅ ends, before relaxing and in one cell of its face, in O₂, Nb₂ at 0.8 Å, O₂ at 1.2 Å, O₂ at 2.5 Å"], "other_endings": [], "bonding": "shortest distance across 2.30 Å (In–O, the film's atom first); contacts within 1.17 times their covalent radii and 0.7 Å of both atoms' shortest: In–O 3.7 per nm² at 2.30–2.34 Å", "structure": {"cell_A": [[0.0, 5.545, 0.0], [-9.736, 0.0, 0.0], [0.0, 0.0, 44.8]], "symbols": "O O Nb Nb O O O O O O Nb Nb O O O O Nb Nb O O O O O O Nb Nb O O O O Nb Nb O O O O O O Nb Nb O O O O Nb Nb O O O O O O Nb Nb O O O O Nb Nb O O O O O O Nb Nb O O O O Nb Nb O O O O O O Nb Nb O O In In In In In In In In In In In In In In In In In In In In In In In In In In In In In In", "substrate_atoms": 84, "positions_from_the_learned_potential_A": [[-4.73, 5.12, 6.75], [-0.14, 2.35, 6.74], [-3.79, 3.54, 7.54], [-1.09, 0.77, 7.55], [-2.54, 2.12, 7.53], [-2.33, 4.9, 7.53], [-0.51, 0.87, 9.34], [-4.36, 3.64, 9.34], [-2.15, 2.78, 10.67], [-2.72, 0.01, 10.67], [-1.18, 1.32, 11.07], [-3.68, 4.09, 11.07], [-0.35, 4.97, 11.88], [-4.52, 2.2, 11.88], [-2.08, 1.14, 12.97], [-2.79, 3.91, 12.97], [-1.26, 4.81, 13.79], [-3.61, 2.03, 13.79], [-0.28, 3.34, 14.17], [-4.59, 0.57, 14.17], [-2.92, 2.5, 15.51], [-1.95, 5.27, 15.51], [-4.59, 4.43, 16.85], [-0.28, 1.66, 16.85], [-3.61, 2.97, 17.23], [-1.26, 0.19, 17.23], [-2.79, 1.09, 18.05], [-2.08, 3.86, 18.05], [-4.52, 2.8, 19.17], [-0.35, 0.03, 19.16], [-3.67, 0.9, 19.9], [-1.21, 3.67, 19.89], [-2.72, 4.99, 20.37], [-2.15, 2.22, 20.38], [-0.47, 4.16, 21.67], [-4.41, 1.37, 21.69], [-2.26, 0.3, 23.36], [-2.64, 3.08, 23.35], [-1.11, 4.25, 23.38], [-3.75, 1.5, 23.39], [-0.21, 2.71, 24.22], [-4.64, 5.45, 24.31], [-9.59, 5.12, 6.75], [-5.01, 2.35, 6.74], [-8.66, 3.54, 7.54], [-5.95, 0.77, 7.55], [-7.41, 2.12, 7.53], [-7.2, 4.9, 7.53], [-5.38, 0.87, 9.34], [-9.22, 3.64, 9.34], [-7.02, 2.78, 10.67], [-7.58, 0.01, 10.67], [-6.05, 1.32, 11.07], [-8.55, 4.09, 11.07], [-5.22, 4.97, 11.88], [-9.38, 2.2, 11.88], [-6.95, 1.14, 12.97], [-7.65, 3.91, 12.97], [-6.13, 4.81, 13.79], [-8.48, 2.03, 13.79], [-5.14, 3.34, 14.17], [-9.46, 0.57, 14.17], [-7.79, 2.5, 15.51], [-6.82, 5.27, 15.51], [-9.46, 4.43, 16.85], [-5.14, 1.66, 16.85], [-8.48, 2.97, 17.23], [-6.13, 0.19, 17.23], [-7.65, 1.09, 18.05], [-6.95, 3.86, 18.05], [-9.39, 2.79, 19.16], [-5.22, 0.03, 19.17], [-8.53, 0.9, 19.9], [-6.07, 3.67, 19.91], [-7.58, 4.99, 20.37], [-7.02, 2.22, 20.36], [-5.39, 4.14, 21.73], [-9.22, 1.36, 21.71], [-7.16, 0.22, 23.5], [-7.44, 2.99, 23.46], [-5.97, 4.27, 23.46], [-8.65, 1.5, 23.44], [-5.03, 2.68, 24.37], [-9.61, 5.47, 24.35], [-4.14, 2.96, 38.06], [-5.79, 2.05, 35.27], [-4.19, 1.13, 32.49], [-4.09, 2.97, 29.51], [-3.62, 5.19, 26.52], [-7.39, 2.96, 38.06], [-9.03, 2.05, 35.27], [-7.43, 1.13, 32.49], [-7.31, 3.0, 29.83], [-6.83, 5.29, 27.04], [-5.77, 0.18, 38.06], [-7.41, 4.82, 35.27], [-5.81, 3.9, 32.49], [-5.66, 0.22, 29.82], [-5.41, 2.44, 26.61], [-0.9, 2.96, 38.06], [-2.54, 2.05, 35.27], [-0.94, 1.13, 32.49], [-0.9, 2.99, 29.7], [-0.28, 5.4, 26.62], [-9.01, 0.18, 38.06], [-0.92, 4.82, 35.27], [-9.06, 3.9, 32.49], [-8.98, 0.22, 29.72], [-8.6, 2.63, 27.07], [-2.52, 0.18, 38.06], [-4.16, 4.82, 35.27], [-2.56, 3.9, 32.49], [-2.48, 0.2, 29.67], [-2.08, 2.46, 26.76]], "relaxed_positions_A": [[-4.73, 5.12, 6.75], [-0.14, 2.35, 6.74], [-3.79, 3.54, 7.54], [-1.09, 0.77, 7.55], [-2.54, 2.12, 7.53], [-2.33, 4.9, 7.53], [-0.51, 0.87, 9.34], [-4.36, 3.64, 9.34], [-2.15, 2.78, 10.67], [-2.72, 0.01, 10.67], [-1.18, 1.32, 11.07], [-3.68, 4.09, 11.07], [-0.35, 4.97, 11.88], [-4.52, 2.2, 11.88], [-2.08, 1.14, 12.97], [-2.79, 3.91, 12.97], [-1.26, 4.81, 13.79], [-3.61, 2.03, 13.79], [-0.28, 3.34, 14.17], [-4.59, 0.57, 14.17], [-2.92, 2.5, 15.51], [-1.95, 5.27, 15.51], [-4.59, 4.43, 16.85], [-0.28, 1.66, 16.85], [-3.61, 2.97, 17.23], [-1.26, 0.19, 17.23], [-2.79, 1.09, 18.05], [-2.08, 3.86, 18.05], [-4.52, 2.81, 19.15], [-0.35, 0.04, 19.14], [-3.68, 0.94, 19.93], [-1.19, 3.71, 19.92], [-2.7, 5.02, 20.36], [-2.17, 2.25, 20.36], [-0.46, 4.15, 21.67], [-4.41, 1.36, 21.69], [-2.26, 0.3, 23.39], [-2.63, 3.08, 23.33], [-1.12, 4.27, 23.4], [-3.75, 1.51, 23.41], [-0.22, 2.71, 24.22], [-4.65, 5.45, 24.28], [-9.59, 5.12, 6.75], [-5.01, 2.35, 6.74], [-8.66, 3.54, 7.54], [-5.95, 0.77, 7.55], [-7.41, 2.12, 7.53], [-7.2, 4.9, 7.53], [-5.38, 0.87, 9.34], [-9.22, 3.64, 9.34], [-7.02, 2.78, 10.67], [-7.58, 0.01, 10.67], [-6.05, 1.32, 11.07], [-8.55, 4.09, 11.07], [-5.22, 4.97, 11.88], [-9.38, 2.2, 11.88], [-6.95, 1.14, 12.97], [-7.65, 3.91, 12.97], [-6.13, 4.81, 13.79], [-8.48, 2.03, 13.79], [-5.14, 3.34, 14.17], [-9.46, 0.57, 14.17], [-7.79, 2.5, 15.51], [-6.82, 5.27, 15.51], [-9.46, 4.43, 16.85], [-5.14, 1.66, 16.85], [-8.48, 2.97, 17.23], [-6.13, 0.19, 17.23], [-7.65, 1.09, 18.05], [-6.95, 3.86, 18.05], [-9.39, 2.81, 19.15], [-5.21, 0.03, 19.14], [-8.55, 0.94, 19.94], [-6.05, 3.71, 19.94], [-7.56, 5.02, 20.35], [-7.04, 2.25, 20.35], [-5.38, 4.11, 21.73], [-9.22, 1.35, 21.72], [-7.17, 0.19, 23.47], [-7.42, 2.95, 23.5], [-5.97, 4.28, 23.49], [-8.65, 1.51, 23.48], [-5.01, 2.67, 24.37], [-9.6, 5.47, 24.34], [-4.12, 2.79, 38.2], [-5.77, 1.88, 35.42], [-4.17, 0.96, 32.64], [-4.15, 3.04, 29.75], [-3.55, 5.2, 26.6], [-7.37, 2.79, 38.2], [-9.01, 1.88, 35.42], [-7.41, 0.96, 32.64], [-7.41, 3.05, 29.82], [-6.81, 5.27, 26.97], [-5.75, 0.01, 38.2], [-7.39, 4.65, 35.42], [-5.79, 3.73, 32.64], [-5.81, 0.28, 29.85], [-5.23, 2.46, 26.65], [-0.88, 2.79, 38.2], [-2.52, 1.88, 35.42], [-0.92, 0.96, 32.64], [-0.97, 3.03, 29.74], [-0.25, 5.32, 26.65], [-8.99, 0.01, 38.2], [-0.9, 4.65, 35.42], [-9.03, 3.73, 32.64], [-9.05, 0.27, 29.81], [-8.44, 2.54, 26.98], [-2.5, 0.01, 38.2], [-4.14, 4.65, 35.42], [-2.54, 3.73, 32.64], [-2.56, 0.25, 29.63], [-1.95, 2.45, 26.76]], "largest_force_eV_per_A": 0.036}, "notes_on_the_results": {"known_limit": "Against measurements of liquid metals on crystals with a gap, this method's works of separation did worse than predicting no change. They are those of ideal, clean faces, and can be many times the measured ones, above all on diamond, SiC and nitrides. Our DFT code often warns that a k-mesh, which is shifted off Γ, lacks the crystal's symmetry. For 107 bulk crystals with that warning, the HSE06 gaps were within 0.1 eV of VASP's. Its effect on the slabs is untested. ", "warnings": ["Alone, the slab of Nb₂O₅ has states deep in its gap, as a face that isn't fully reconstructed does. Its bare levels, the dipole and the work may therefore be far from a real surface's, and so may the line-up where the crystals hardly bond.", "The Fermi level has reached r²SCAN's own conduction band, whose carriers hold it back, so the barriers are less sure. The edges are read just behind the relaxed atoms.", "The calculated cell of In differs in shape from its measured one by over 5%, so the fit and the strains may not be the real crystal's."]}, "run_times": ["structure search with the learned potential PET-MAD and D3 (114 atoms): 269 s on 16 vCPUs (AMD EPYC).", "r²SCAN+rVV10 potentials and edges of a bulk crystal in our DFT code (14 atoms): 8 s on 16 vCPUs (Intel Xeon).", "HSE06 band edges of a bulk crystal in our DFT code (14 atoms): 19 s on 16 vCPUs (Intel Xeon).", "r²SCAN+rVV10 relaxation of a slab in our DFT code, 3 runs (30 to 114 atoms): 45 to 242 s each on 16 vCPUs (AMD EPYC).", "r²SCAN+rVV10 single point of a slab in our DFT code, 3 runs (30 to 114 atoms): 19 to 171 s each on 16 vCPUs (AMD EPYC, Intel Xeon)."]}